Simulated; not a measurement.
{"step": "CF3C(O)CC(O)O* → CF3C(O)CCO* + O*", "face": "Cu(111)", "about": "Part of a network of reactions for the thermal atomic layer deposition of Cu on itself. The slab was cut from the crystal at rev-vdW-DF2's lattice (a = 3.608 Å), and is 6.2 Å thick, with its lowest 50% of atoms held. In rev-vdW-DF2's tests of this slab with Cl, CO and an adatom, a finer k-mesh than the energies' moved an energy of adsorption by up to 0.02 eV (1.4%), a wider cell (where the site was the same) by 0.03 eV (2.2%), and more held layers by 0.04 eV (3.0%), where the percentages are of those energies' mean size.", "method": "Plane-wave PAW DFT in our DFT code. rev-vdW-DF2 made the structures and vibrations, from starts that learned potentials proposed, and r²SCAN+rVV10, optB88-vdW and RPBE are single points on those structures. optB88-vdW is close kin to rev-vdW-DF2, so their agreement shows little, and RPBE has no dispersion, so it binds large fragments too weakly. A star marks what is adsorbed. Each fragment is alone in its cell on a clean face, where a film that grows is crowded and rough. Energies are electronic, with no zero-point energy unless they say so. The slab is Cu100, with its lowest 50 atoms held, in a cell of 1.41 nm² by 25 Å, with a dipole correction. Its k-mesh is 2×2 shifted for structures and 3×3 shifted for energies, which are extrapolated from a Gaussian smearing of 0.2 eV. Each energy had a search for lower electronic states. rev-vdW-DF2's also tested for a magnet, and the other methods have spin only where it found one. Wavenumbers are with the slab held still, so by the reduced mass the stretch of a bond to one of its atoms is too low, by up to about half where that atom is much the lighter. Reactants and products are each at their lowest found, and apart, from runs that aren't among those timed here. Atoms count as bonded within 1.22 times the sum of their covalent radii plus 0.1 Å, and hollows of different stacking aren't told apart.", "search": "The learned potential PET-MAD began 18 scans and 40 guesses with the bonds half made, and refined the lowest, which it also tried at 24 other places. Another learned potential climbed from 32 copies of the lowest tops. DFT tried 4 of the lowest paths, and a lower one may exist. Moves between sites and conformers are taken to be faster than the step. One calculator jumped between all these structures, which is the likely cause of any warning on its trajectory's energy.", "known_errors": ["Against 15 barriers of small molecules on Ru, Rh, Ir and NiAl, derived from measurements (three are those of functionals that match molecular beams, one of them RPBE), the mean absolute error was 0.41 eV (46% of the mean size) in rev-vdW-DF2, 0.50 (55%) in r²SCAN+rVV10, 0.35 (39%) in optB88-vdW and 0.16 (18%) in RPBE. On average rev-vdW-DF2 put the 7 from the gas 0.56 eV (77%) too low, the 5 splittings on the surface 0.29 eV (31%) too low and the 3 recombinations 0.28 eV (22%) too high. In rev-vdW-DF2, 29 differences between them of over 0.2 eV (0.87 on average) were 58% off, and 86% had the right sign. So rev-vdW-DF2 missed our pass mark (0.2 eV and 25%, with differences under 50% off and 85% right in sign). RPBE met it. Trends between faces are barely tested. No measured case had a halogen, a precursor or a large ligand, or was on Mo or a silicide.", "A random 162 steps were searched again on PET-MAD alone, about three times as hard and from another seed. In rev-vdW-DF2 its top was over 0.1 eV lower (about 14% of a typical barrier) in 24, and that much higher in 11. Only 10 of the lower ones were converged saddles that lead to the products, and those were at most 0.5 eV lower.", "As a test of the program alone, VASP made r²SCAN+rVV10 single points on the same structures for 1099 steps of smaller fragments without spin. Its barriers differed from our DFT code's by a mean 0.004 eV (0.6% of their mean size), and by at most 0.03."], "outcome": "The top is a saddle that was converged on DFT's forces, with a negative curvature along its mode. DFT relaxations from its two sides gave the structures before and after it. Those could stop at 0.05 eV/Å, so either may be a shelf and no true minimum.", "top_above_the_reactants_eV": {"rev-vdW-DF2": 0.54, "r²SCAN+rVV10": 0.66, "optB88-vdW": 0.51, "RPBE": 0.4, "range": "0.26 eV, 49% of their mean size (0.15 eV without RPBE)"}, "reaction_energy_eV": {"rev-vdW-DF2": 0.22, "r²SCAN+rVV10": 0.28, "optB88-vdW": 0.17, "RPBE": -0.05, "range": "0.33 eV, 183% of their mean size (0.11 eV without RPBE)", "signs": "differ, but only by RPBE's"}, "rates": {"about": "By transition-state theory, at kT/h over the highest in free energy of the top and the two sides, with no tunnelling, diffusion or count of equivalent paths. Where two fragments meet, a constant is per site, and is to be multiplied by both coverages. The adsorbate's atoms vibrate harmonically on a rigid slab, with imaginary modes and those under 50 cm⁻¹ raised to that, which understates the entropy of what is loosely bound.", "°C": [200, 300, 400], "forward": {"rev-vdW-DF2_zero_point_change_to_the_top_eV": -0.03, "rev-vdW-DF2_prefactor_over_the_top_at_300_°C_per_s": "9.0e+12", "log10_rate_constant_per_s": {"rev-vdW-DF2": [7.5, 8.5, 9.2], "r²SCAN+rVV10": [6.2, 7.4, 8.3], "optB88-vdW": [7.9, 8.8, 9.5], "RPBE": [9.0, 9.7, 10.3], "range": [2.8, 2.3, 2.0], "range_without_RPBE": [1.7, 1.4, 1.2]}}, "backward": {"rev-vdW-DF2_zero_point_change_to_the_top_eV": -0.02, "rev-vdW-DF2_prefactor_over_the_top_at_300_°C_per_s": "1.2e+12", "log10_rate_constant_per_s": {"rev-vdW-DF2": [8.9, 9.4, 9.8], "r²SCAN+rVV10": [8.2, 8.9, 9.4], "optB88-vdW": [8.7, 9.3, 9.7], "RPBE": [7.5, 8.3, 8.9], "range": [1.4, 1.1, 0.9], "range_without_RPBE": [0.7, 0.5, 0.4]}}}, "in_rev-vdW-DF2": {"apart": {"CF3C(O)CC(O)O*": "O to 2 Cu (×2); C to 2 Cu; C to 1 Cu", "O*": "O to 3 Cu", "CF3C(O)CCO*": "C to 2 Cu; O to 1 Cu"}, "along_the_path": {"before": {"eV_against_the_top_on_the_structures_mesh": -0.43, "parting_C2–O3_Å": 1.39, "bonded": "O to 2 Cu; C to 2 Cu; O to 1 Cu"}, "top": {"eV_against_the_top_on_the_structures_mesh": 0.0, "parting_C2–O3_Å": 2.0, "bonded": "O to 3 Cu; C to 2 Cu; O to 1 Cu"}, "after": {"eV_against_the_top_on_the_structures_mesh": -0.29, "parting_C2–O3_Å": 2.89, "bonded": "O to 3 Cu; C to 2 Cu; O to 1 Cu"}}, "at_the_top": {"bonds_to_the_slab_Å": {"O3–Cu(s)": [1.91, 1.93, 1.98], "C4–Cu(s)": [2.04, 2.21], "O6–Cu(s)": [2.0]}, "own_bonds_Å": {"O1–C2": 1.17, "C2–C4": 1.4, "C4–C5": 1.43, "C5–O6": 1.26, "C5–C7": 1.55, "C7–F8": 1.34, "C7–F9": 1.35, "C7–F10": 1.35}, "bader_charge_e": -1.48, "bader_charges_e": {"O1": -1.05, "C2": 1.07, "O3": -0.95, "C4": -0.22, "C5": 0.85, "O6": -1.1, "C7": 1.77, "F8": -0.62, "F9": -0.62, "F10": -0.62}, "work_function_eV": {"clean": 5.04, "with_it": 5.54}, "d_band_centre_of_the_bonded_atoms_when_clean_eV": -2.45, "largest_move_of_a_slab_atom_Å": 0.16, "wavenumbers_cm-1": "275i 20 39 57 93 107 145 152 207 236 273 283 352 373 424 456 497 545 579 616 667 702 765 1022 1080 1133 1154 1301 1455 1957", "structure_Å": "O1 0.00 0.00 3.30; C2 -0.74 -0.07 2.40; O3 -0.18 1.41 1.18; C4 -1.81 -0.70 1.74; C5 -2.80 -1.36 2.53; O6 -3.75 -2.04 2.06; C7 -2.80 -1.25 4.08; F8 -3.94 -1.74 4.60; F9 -2.68 0.04 4.48; F10 -1.77 -1.95 4.60; Cu(s) 0.05 -0.02 -0.10; Cu(s) -1.41 2.34 0.05; Cu(s) 1.26 2.29 0.14; Cu(s) -1.31 -2.11 0.11; Cu(s) -2.62 0.09 0.05; Cu(s) -3.92 -2.19 0.06"}}, "notes": ["Whatever has over nine atoms other than H is in a wider cell than the rest. Each energy is taken against its own cell's clean slab."], "run_times": ["a search for a fragment's poses with the learned potential PET-MAD (110 atoms): 1,456 s on 16 vCPUs (Intel Xeon).", "a search for a step's saddles with the learned potential PET-MAD (110 atoms): 837 s on 16 vCPUs (Intel Xeon).", "rev-vdW-DF2 search for a saddle and its ends in our DFT code, with the learned potential PET-MAD choosing the steps, 2 runs (110 atoms): 1,041 to 2,032 s each on 16 vCPUs (AMD EPYC).", "rev-vdW-DF2 relaxation of a slab in our DFT code (100 atoms): 52 s on 16 vCPUs (AMD EPYC).", "rev-vdW-DF2 single point on a slab in our DFT code, with a search for lower electronic states, 3 runs (100 to 110 atoms): 39 to 812 s each on 16 vCPUs (AMD EPYC, Intel Xeon).", "r²SCAN+rVV10 single point on a slab in our DFT code, with a search for lower electronic states, 2 runs (100 to 110 atoms): 264 to 409 s each on 16 vCPUs (AMD EPYC).", "optB88-vdW single point on a slab in our DFT code, with a search for lower electronic states, 2 runs (100 to 110 atoms): 149 to 194 s each on 16 vCPUs (Intel Xeon).", "RPBE single point on a slab in our DFT code, with a search for lower electronic states, 2 runs (100 to 110 atoms): 118 to 178 s each on 16 vCPUs (Intel Xeon).", "searches for saddles and their ends with a learned potential, and not DFT (110 atoms): 25 s on one shared H100.", "rev-vdW-DF2 force constants of an adsorbate by finite differences in our DFT code, 2 runs (110 atoms): 1,505 to 2,588 s each on 16 vCPUs (Intel Xeon)."]}